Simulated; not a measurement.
{"formula": "RbKCd2P2", "space_group": "P-3m1", "property": "effective masses", "method": {"name": "r²SCAN+rVV10 without spin–orbit coupling or phonons, as the bare bands' conductivity masses, averaged over each edge's carriers at 300 K", "program": "The DFT code and BoltzTraP2 26.3.1", "known_error": "In our tests against HSE06 with spin–orbit coupling, r²SCAN's mean masses were 8% off for the electrons of 12 semiconductors and 13% off for the holes of nine, which were mostly too light."}, "notes": ["A carrier's mass is the harmonic mean over directions.", "The distance to the next band is the least at one k-point, among the states within 0.1 eV of the edge.", "Spin–orbit coupling splits a degenerate valence top, and can make the holes' density-of-states mass lighter."], "caution": "The crystal's structure or ground state is in some doubt; see the notes after the results.", "values": {"electron_mass_mₑ": 0.096, "electron_masses_by_direction_mₑ": {"in the ab plane": 0.07, "along c": 0.36}, "electron_density_of_states_mass_mₑ": 0.11, "effective_density_of_conduction_states_at_300_K_per_cm3": 9.4e+17, "conduction_bottom_at": "Γ", "distance_to_the_next_conduction_band_eV": 0.54, "hole_mass_mₑ": 0.41, "hole_masses_by_direction_mₑ": {"in the ab plane": 0.28, "along c": 5.8}, "hole_density_of_states_mass_mₑ": 1.1, "effective_density_of_valence_states_at_300_K_per_cm3": 2.7e+19, "valence_top_at": "Γ", "distance_to_the_next_valence_band_eV": 0.0}, "structure": {"cell": {"a": 4.393, "c": 10.134}, "sites": [["Rb", "1a", 0, 0, 0], ["K", "1b", 0, 0, 0.5], ["Cd", "2d", "1/3", "2/3", 0.2606], ["P", "2d", "1/3", "2/3", 0.7409]], "relaxed_in": "r²SCAN+rVV10", "starting_structure": "a calculated one from the Alexandria database"}, "ground_state": {"method": "r²SCAN+rVV10", "program": "dft", "energy_above_hull_meV_per_atom": 13, "magnetic_order": "none"}, "notes_on_the_results": {"notes": ["Two bands meet at the valence top, to within 5 meV.", "The remaining notes are on the crystal's structure and ground state.", "At its size, the gap in r²SCAN+rVV10 is typically 20 to 40% too narrow, by our tests, and can be under half the real one."]}, "run_times": {"this_property": ["r²SCAN+rVV10 single point with band energies, 3 runs (6 atoms, 144 k-points): from 12 s (bands at 59 k-points) to 23 s (bands at 117 k-points) on 4 vCPUs (Intel Xeon), summing to 53 s.", "r²SCAN+rVV10 single point with band energies, 3 runs (6 atoms, 144 k-points): from 4 s (bands at 320 k-points) to 6 s (bands at 189 k-points) on 16 vCPUs (AMD EPYC), summing to 15 s.", "BoltzTraP2, band interpolation and Boltzmann transport (6 atoms, 5 bands, 391 irreducible k-points): 20 s on 4 vCPUs (Intel Xeon).", "Together these used 8.9 vCPU-minutes."]}}